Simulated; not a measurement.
{"formula": "Mg6ZnIn2", "space_group": "P4_2/mnm", "property": "Bader charges", "method": {"name": "r²SCAN, with Bader's analysis of the density", "program": "our DFT code", "known_error": "In our tests on over 100 crystals, our DFT code's and VASP's mean charges of an element differed by 0.01 e in the median, and by about 0.3 e at most, in perchlorates, where our DFT code's match a calculation with all the electrons."}, "notes": ["Sites are numbered by element in the order of the structure's list, and are given only where an element's atoms differ by 0.05 e or more.", "A Bader charge is not an oxidation state: in a salt it's usually smaller, and in an alloy it also counts how the atoms share the space.", "Our own script averages the atoms' charges, and gives any maximum of the density on a bond between two like atoms of a non-metal or metalloid to those atoms.", "Electrons between the atoms, as in an electride, count as an atom's unless the density has a maximum there."], "caution": "The crystal's structure or ground state is in some doubt; see the notes after the results.", "structure": {"cell": {"a": 9.252, "c": 4.515}, "sites": [["Mg", "4f", 0.3612, 0.3612, 0], ["Mg", "8i", 0.0156, 0.3248, 0], ["Zn", "2a", 0, 0, 0], ["In", "4g", 0.3122, 0.6878, 0]], "relaxed_in": "r²SCAN", "starting_structure": "a calculated one from the Alexandria database"}, "values": {"mean_charges_e": {"Mg": 1.16, "Zn": -1.56, "In": -2.69}, "charges_of_unlike_sites_e": {"Mg1": 1.36, "Mg2": 1.06}, "mean_basin_volumes_Å3": {"Mg": 10.8, "Zn": 31.6, "In": 48.4}}, "ground_state": {"method": "r²SCAN", "program": "our DFT code", "energy_above_hull_meV_per_atom": 48, "magnetic_order": "none"}, "notes_on_the_results": {"notes": ["The remaining notes are on the crystal's structure and ground state.", "Another structure of this formula, one from Alexandria in space group P-62m, lies 39 meV per atom below the crystal."]}, "run_times": {"this_property": ["Our DFT code, r²SCAN single point with Bader charges (18 atoms, 224 k-points): 92 s on 4 vCPUs (Intel Xeon)."]}}